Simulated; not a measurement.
{"formula": "YMnAl11", "space_group": "C2/m", "property": "orbital make-up of the electronic states", "method": {"name": "r²SCAN, with Löwdin's projections of the states", "program": "our DFT code", "known_error": "In our tests on 61 crystals, our DFT code and VASP agreed within 0.05 eV on a centre and 1 point on a share nine times in ten, but another choice of orbitals often changes a share by 10 to 60% of itself, and typically moves a centre by 0.1 eV, or by 0.3 for an early metal's d and 0.7 for a metal's p."}, "notes": ["Our DFT code projects the states on free atoms' orbitals, made orthogonal by Löwdin's method, and our own script averages over energy, so counts and shares are approximate.", "A shell's centre is the mean energy of the middle 80% of its filled states, over all its element's atoms, and its marks are the means around their 10% and 90% points. Its count includes its share of the bonds, so a formally empty shell has one too.", "Energies are from the Fermi level, and states are counted down to −12 eV, or −17 for Y 4d and Al 3p. A shell may have gaps between its marks, so its centre is a mean and needn't be a level. Weight in a distant band can pull a mark far out, and the centre too.", "Densities of states are of both spins, and are converged to about 5%, except beside narrow peaks and in dips. Those at the Fermi level are averaged over about 0.1 eV, so beside a steep edge they take in its tail.", "The rest of the states lies in shells that aren't named, such as most elements' outer s, or in no orbital, as between the atoms. Most metals' empty p shells aren't projected on, so their neighbours' counts and shares take in part of that weight.", "The d shell of Y is wide enough to take in part of the neighbours' states, so its weight in the filled states and at the Fermi level can be too high.", "The remaining notes are on the crystal's structure and ground state.", "r²SCAN can give a metal moments that are too large, or that the real one lacks, and can choose the wrong order."], "values": {"filled_shells": {"Y 4d": {"electrons_per_atom": 2.2, "centre_eV": -2.57, "lower_mark_eV": -6.4, "upper_mark_eV": -0.4}, "Mn 3d": {"electrons_per_atom": 6.0, "centre_eV": -2.29, "lower_mark_eV": -4.1, "upper_mark_eV": -0.6}, "Al 3p": {"electrons_per_atom": 2.1, "centre_eV": -4.28, "lower_mark_eV": -8.6, "upper_mark_eV": -0.9}}, "states_at_the_fermi_level_per_eV_per_atom": 0.4, "mean_states_per_eV_per_atom_in_ranges_from_the_fermi_level": {"−1.5 to 0 eV": 0.42, "−0.3 to 0 eV": 0.43, "0 to 0.3 eV": 0.41, "0 to 1.5 eV": 0.48}, "shares_at_the_fermi_level_percent": {"Al 3p": 46, "Mn 3d": 15, "Y 4d": 12, "the rest": 26}, "states_at_the_fermi_level_per_eV_per_atom_of_its_element": {"Y 4d": 0.62, "Mn 3d": 0.79, "Al 3p": 0.22}}, "structure": {"cell": {"a": 5.184, "b": 12.727, "c": 7.026, "beta": 111.04}, "sites": [["Y", "2a", 0, 0, 0], ["Mn", "2d", 0, 0.5, 0.5], ["Al", "2c", 0, 0, 0.5], ["Al", "4e", 0.25, 0.25, 0], ["Al", "8j", 0.1052, 0.3922, 0.2242], ["Al", "8j", 0.1916, 0.1732, 0.3599]], "relaxed_in": "r²SCAN", "starting_structure": "a calculated one from the Alexandria database"}, "ground_state": {"method": "r²SCAN", "program": "our DFT code", "energy_above_hull_meV_per_atom": 37, "magnetic_order": "antiferromagnetic"}, "notes_on_the_results": {"notes": ["Within 1.5 eV of the Fermi level the density of states, per eV and atom and averaged over about 0.1 eV, is highest (0.60) at +1.20 eV. Within 1.5 eV of the Fermi level it is lowest (0.33) at the lower end of that range."]}, "run_times": {"this_property": ["Our DFT code, r²SCAN single point with density of states (26 atoms, 112 k-points, 832-point k-mesh for the density of states, spin-polarised): 81 s on 16 vCPUs (AMD EPYC)."]}}